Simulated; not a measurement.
{"formula": "MgCuZn", "space_group": "Imma", "property": "orbital make-up of the electronic states", "method": {"name": "r²SCAN, with Löwdin's projections of the states", "program": "our DFT code", "known_error": "In our tests on 61 crystals, our DFT code and VASP agreed within 0.05 eV on a centre and 1 point on a share nine times in ten, but another choice of orbitals often changes a share by 10 to 60% of itself, and typically moves a centre by 0.1 eV, or by 0.3 for an early metal's d and 0.7 for a metal's p."}, "notes": ["Our DFT code projects the states on free atoms' orbitals, made orthogonal by Löwdin's method, and our own script averages over energy, so counts and shares are approximate.", "A shell's centre is the mean energy of the middle 80% of its filled states, over all its element's atoms, and its marks are the means around their 10% and 90% points. Its count includes its share of the bonds, so a formally empty shell has one too.", "In our tests against measurement (in arXiv:1505.05245 and arXiv:2007.11150), r²SCAN put the d states of Zn and Cd 1.6 to 3.2 eV too high.", "Energies are from the Fermi level, and states are counted down to −12 eV, or −17 for Zn 3d. A shell may have gaps between its marks, so its centre is a mean and needn't be a level. Weight in a distant band can pull a mark far out, and the centre too.", "Densities of states are of both spins, and are converged to about 5%, except beside narrow peaks and in dips. Those at the Fermi level are averaged over about 0.1 eV, so beside a steep edge they take in its tail."], "caution": "Some of these results are doubtful; see the notes after them.", "values": {"filled_shells": {"Cu 3d": {"electrons_per_atom": 9.8, "centre_eV": -3.23, "lower_mark_eV": -4.1, "upper_mark_eV": -2.4}, "Zn 3d": {"electrons_per_atom": 10.0, "centre_eV": -7.62, "lower_mark_eV": -8.0, "upper_mark_eV": -7.2}}, "states_at_the_fermi_level_per_eV_per_atom": 0.23, "mean_states_per_eV_per_atom_in_ranges_from_the_fermi_level": {"−1.5 to 0 eV": 0.34, "−0.3 to 0 eV": 0.32, "0 to 0.3 eV": 0.18, "0 to 1.5 eV": 0.21}, "shares_at_the_fermi_level_percent": {"Cu 3d": 8, "Zn 3d": 1, "the rest": 91}, "states_at_the_fermi_level_per_eV_per_atom_of_its_element": {"Cu 3d": 0.057, "Zn 3d": 0.005}}, "structure": {"cell": {"a": 5.007, "b": 5.054, "c": 7.041}, "sites": [["Mg", "4e", 0, 0.25, 0.628], ["Cu", "4a", 0, 0, 0], ["Zn", "4c", 0.25, 0.25, 0.25]], "relaxed_in": "r²SCAN", "starting_structure": "a calculated one from the Materials Project"}, "ground_state": {"method": "r²SCAN", "program": "our DFT code", "energy_above_hull_meV_per_atom": 0, "magnetic_order": "none"}, "notes_on_the_results": {"notes": ["Within 1.5 eV of the Fermi level the density of states, per eV and atom and averaged over about 0.1 eV, is highest (0.41) at −0.80 eV. Within 1.5 eV of the Fermi level it is lowest (0.17) at +0.25 eV.", "The rest of the states lies in shells that aren't named, such as most elements' outer s, or in no orbital, as between the atoms. At the Fermi level it is so large that the named shells are a poor description. Most metals' empty p shells aren't projected on, so their neighbours' counts and shares take in part of that weight."]}, "run_times": {"this_property": ["Our DFT code, r²SCAN single point with density of states (6 atoms, 10×10×10 k-mesh, 18×18×18 k-mesh for the density of states): 25 s on 16 vCPUs (AMD EPYC)."]}}